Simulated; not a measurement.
{"formula": "CaLaNiFeO6", "space_group": "Pc", "property": "lattice thermal conductivity", "of": {"temperature_K": 300}, "method": {"name": "the phonons' Boltzmann equation with three-phonon, four-phonon and isotope scattering but none by electrons or spins, and wave-like tunnelling between branches, on forces from r²SCAN+U", "program": "The DFT code, phono3py 4.13 and FourPhonon 1.3, with our own scripts for the force constants", "known_error": "In our test of r²SCAN near 300 K on 44 crystals that are bonded in three dimensions, it lay typically 13% above single crystals' measured values and 50% above polycrystals', and one in ten was off by a factor of 2. None of those was a metal or a magnet, or held hydrogen."}, "notes": ["The crystal is taken as perfectly ordered, and any mixing of its elements on one kind of site, as in a solid solution, would usually lower the conductivity, and greatly if their masses differ widely.", "The conductivity is a mean over directions, for the perfect lattice as it is at 0 K, whether or not that survives to this temperature.", "The force constants were fitted to the forces in 142 randomly displaced supercells, without the long-range forces of Born charges, which need a gap.", "The forces are those of the ferromagnetic state that was calculated, at 0 K. Heat that the spins carry is left out, and so is their scattering of phonons. That scattering would lower the lattice's part, above all where the spins are disordered.", "The strongest bonds set the cubic forces' share, which says little of a loosely held atom.", "The carriers' medians are weighted by the heat that each mode carries, and that of the free path needn't be the product of the other two. These medians follow whichever modes still carry the heat, so more scattering can raise them.", "Branches are counted from the lowest at each wavevector.", "The phonons' mesh has 405 wavevectors, and a listed mode's share of the heat is that of all its equivalent wavevectors together. The modes nearest Γ also stand for the longer waves that the mesh misses, so their shares, and those of the lowest frequencies, depend on the mesh.", "Tunnelling between branches is in the conductivity, and is left out of the shares of the heat and of the medians.", "The heat capacity and the diffusivity too are the vibrations' alone.", "The supercells' electrons are smeared by 0.2 eV, which weakens any anomaly that comes from the Fermi surface.", "Wavevectors q are in the reciprocal axes of the conventional cell.", "The remaining notes are on the crystal's structure and ground state.", "r²SCAN+U can choose the wrong magnetic order, or give one to a crystal that really has none."], "caution": "Some of these results are doubtful; see the notes after them.", "values": {"conductivity_W_per_m_K": 3.4, "conductivity_by_axis_W_per_m_K": {"a": 3.7, "b": 3.2, "c": 3.5}, "principal_conductivities_W_per_m_K": [3.2, 3.3, 3.7], "isotopically_pure_conductivity_W_per_m_K": 3.4, "conductivity_in_100_nm_grains_W_per_m_K": 2.6, "conductivity_by_axis_within_one_100_nm_grain_W_per_m_K": {"a": 2.8, "b": 2.5, "c": 2.6}, "frequency_below_which_heat_is_carried_in_100_nm_grains_cm-1": {"50%": 70, "90%": 377}, "percent_of_heat_by_the_lowest_three_branches_in_100_nm_grains": 65, "lattice_thermal_diffusivity_mm2_per_s": 1.1, "isochoric_heat_capacity_MJ_per_m3_K": 3.04, "heat_carriers": {"median_free_path_nm": 32, "median_speed_km_per_s": 3.3, "median_lifetime_ps": 7.8, "percent_of_heat_capacity_that_carries_half_the_heat": 0.32}, "frequency_below_which_heat_is_carried_cm-1": {"50%": 57, "90%": 283}, "percent_of_heat_by_frequency_cm-1": {"0 to 50": 32, "50 to 100": 45, "100 to 150": 3, "150 to 200": 3, "200 to 250": 5, "250 to 300": 3, "300 to 350": 1, "350 to 400": 1, "400 to 450": 2, "over 450": 5}, "percent_of_heat_by_branch": {"1": 25, "2": 27, "3": 24, "4": 1, "5": 2, "6": 1, "7 to 60": 21}, "modes_that_carry_the_most_heat": [{"branch": 3, "at": "q = (1/9, 0, −1/5)", "equivalent_wavevectors": 2, "frequency_cm-1": 54, "speed_km_per_s": 6.5, "lifetime_ps": 22, "percent_of_heat": 5.5}, {"branch": 3, "at": "q = (1/9, 0, 0)", "equivalent_wavevectors": 2, "frequency_cm-1": 57, "speed_km_per_s": 6.4, "lifetime_ps": 17, "percent_of_heat": 4.4}, {"branch": 2, "at": "q = (0, 1/9, 0)", "equivalent_wavevectors": 2, "frequency_cm-1": 25, "speed_km_per_s": 3.6, "lifetime_ps": 47, "percent_of_heat": 3.4}, {"branch": 3, "at": "q = (0, 1/9, 0)", "equivalent_wavevectors": 2, "frequency_cm-1": 44, "speed_km_per_s": 6.0, "lifetime_ps": 16, "percent_of_heat": 3.1}, {"branch": 1, "at": "q = (0, 0, 1/5)", "equivalent_wavevectors": 2, "frequency_cm-1": 32, "speed_km_per_s": 3.6, "lifetime_ps": 35, "percent_of_heat": 3.0}, {"branch": 3, "at": "q = (1/9, 1/9, −1/5)", "equivalent_wavevectors": 4, "frequency_cm-1": 68, "speed_km_per_s": 5.6, "lifetime_ps": 8.5, "percent_of_heat": 2.7}, {"branch": 3, "at": "q = (1/9, 1/9, 0)", "equivalent_wavevectors": 4, "frequency_cm-1": 70, "speed_km_per_s": 5.5, "lifetime_ps": 7.8, "percent_of_heat": 2.5}, {"branch": 1, "at": "q = (1/9, 1/9, 0)", "equivalent_wavevectors": 4, "frequency_cm-1": 37, "speed_km_per_s": 3.3, "lifetime_ps": 22, "percent_of_heat": 2.4}], "heat_capacity_weighted_anharmonic_linewidth_percent_of_frequency": 2.8, "cubic_forces_at_classical_thermal_displacements_percent_of_harmonic": 17, "four_phonon_percent_of_heat_carrying_phonons_scattering": 7, "tunnelling_percent_of_conductivity": 18}, "structure": {"cell": {"a": 5.405, "b": 5.4, "c": 9.333, "beta": 125.29}, "sites": [["Ca", "2a", 0, 0.2135, 0], ["La", "2a", 0.4894, 0.2725, 0.5005], ["Ni", "2a", 0.7422, 0.2516, 0.2498], ["Fe", "2a", 0.2431, 0.2501, 0.7508], ["O", "2a", 0.0037, 0.4606, 0.7875], ["O", "2a", 0.0567, 0.0215, 0.2815], ["O", "2a", 0.4146, 0.4732, 0.2128], ["O", "2a", 0.4817, 0.0312, 0.7196], ["O", "2a", 0.5572, 0.2576, 0.9939], ["O", "2a", 0.9408, 0.2375, 0.5064]], "relaxed_in": "r²SCAN+U (U = 2.4 eV on Ni and 2.5 eV on Fe)", "starting_structure": "a calculated one from the Materials Project"}, "ground_state": {"method": "r²SCAN+U", "program": "dft", "energy_above_hull_meV_per_atom": 0, "magnetic_order": "ferromagnetic"}, "notes_on_the_results": {"notes": ["The direction of the lowest principal value lies along b.", "In r²SCAN+U the crystal has no gap, or one of under 0.1 eV. Heat that electrons carry, which is most of a good metal's, is left out, and so is their scattering of phonons. In our test, InAs, InSb and black phosphorus, whose calculated gaps are under 0.1 eV, came within 13% of their measured conductivities. Cu, TiC and θ-TaN came within 15% of the lattice's part in published calculations that have that scattering, but W was 4 times as high. Al was about 2 to 3.5 times as high as published even without it. TiN, HfN, TaC and NbC, which were checked for their high values, were 4 to 9 times as high as published lattice parts.", "The conductivity would be 7% higher without four-phonon scattering, and 1% lower in the relaxation-time approximation.", "Our own correction for the longest sound waves, which phono3py's mesh samples poorly, gives 16% of the conductivity.", "The grains' walls are taken to scatter every phonon. The conductivity in grains includes 0.63 W/(m K) of tunnelling, which was calculated again with the walls' scattering added to the modes' widths. The values by axis within one grain include tunnelling.", "Tunnelling isn't calculated again for the mean values without four-phonon scattering and with one isotope of each element, but is held at 0.63 W/(m K).", "By the fitted force constants, the lowest optical mode at Γ is 92 cm⁻¹, moving the atoms mostly along b, with 74% of its kinetic energy on La and 17% on O; and the lowest mode of the waves that double the cell, at q = (0, 0, 1/2), is 72 cm⁻¹, with 51% of its kinetic energy on La and 22% on O. A mode can be low because its atoms are heavy, so these shares needn't show which atom is held most loosely.", "A separate calculation of its harmonic spectrum, by frozen waves, found no imaginary mode at its own wavevectors.", "The remaining notes are on the crystal's structure and ground state.", "The crystal comes out as a metal with its U, which suits insulators: a U favours moments, and an order of charges or orbitals that would open a gap can be missed."]}, "run_times": {"this_property": ["Drawing of randomly displaced supercells: 4 s on 4 vCPUs (AMD EPYC).", "r²SCAN+U single point, 146 runs (spin-polarised): from 50 s (60 atoms, 30 k-points) to 7.5 min (100 atoms, 48 k-points) on 16 vCPUs, summing to 6.1 h.", "phono3py and FourPhonon, phonon Boltzmann transport with three-phonon scattering and randomly sampled four-phonon processes, after a fit of force constants to given forces (20 atoms, 405 three-phonon q-points): 14 min on 16 vCPUs (AMD EPYC).", "Together these used 101 vCPU-hours."]}}